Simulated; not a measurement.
{"formula": "CsK(ClO4)2", "space_group": "R-3m", "property": "electronic permittivity and Born charges", "method": {"name": "HSE06 perturbation theory, with the ions held, on the structure from r²SCAN", "program": "dft", "known_error": "In our tests of HSE06 on 19 crystals without moments, the electronic permittivity was typically 2% from the measured one, and at worst 35% too low."}, "notes": ["The indices and the reflectance, at normal incidence, hold well below the gap and above the vibrations, and the polarisability is by Clausius and Mossotti's relation. A single permittivity is a mean over directions, and the single index and the reflectance follow from the mean electronic permittivity. The principal indices are listed lowest first, and the birefringence is their spread.", "Tensors have x along a and y in the plane of a and b, and a Born tensor is that of the atom at its site's listed position, with a row for each direction of the field. An element's sites are numbered in the structure's order.", "The structure's stability wasn't tested in HSE06.", "The remaining notes are on the crystal's structure and ground state.", "The gap in r²SCAN is typically 20 to 30% too narrow, by our tests."], "values": {"electronic_permittivity": 2.15, "refractive_index": 1.47, "principal_refractive_indices": [1.462, 1.468, 1.468], "birefringence": 0.006, "reflectance_below_the_gap": 0.036, "electronic_polarisability_Å3_per_formula_unit": 13.6, "electronic_permittivity_tensor": [[2.15, 0, 0], [0, 2.15, 0], [0, 0, 2.14]], "born_charges_e": [{"site": "Cs", "mean": 1.35, "tensor": [[1.32, 0, 0], [0, 1.32, 0], [0, 0, 1.41]]}, {"site": "K", "mean": 1.2, "tensor": [[1.29, 0, 0], [0, 1.29, 0], [0, 0, 1.02]]}, {"site": "Cl", "mean": 3.25, "tensor": [[3.29, 0, 0], [0, 3.29, 0], [0, 0, 3.17]]}, {"site": "O1", "mean": -1.08, "tensor": [[-0.74, 0, 0], [0, -0.74, 0], [0, 0, -1.76]]}, {"site": "O2", "mean": -1.15, "tensor": [[-1.52, 0.41, -0.29], [0.41, -1.05, 0.17], [-0.28, 0.16, -0.88]]}]}, "structure": {"cell": {"a": 5.724, "c": 21.769}, "sites": [["Cs", "3a", 0, 0, 0], ["K", "3b", 0, 0, 0.5], ["Cl", "6c", 0, 0, 0.2342], ["O", "6c", 0, 0, 0.1678], ["O", "18h", 0.1377, 0.8623, 0.2569]], "relaxed_in": "r²SCAN", "starting_structure": "a calculated one from the Materials Project"}, "ground_state": {"method": "r²SCAN", "program": "dft", "energy_above_hull_meV_per_atom": 21, "magnetic_order": "none"}, "run_times": {"this_property": ["HSE06 single point (12 atoms, 16 k-points): 5 s on 16 vCPUs (AMD EPYC).", "HSE06 DFPT permittivity and Born charges with their ground state (12 atoms, 16 k-points, further k-points of its own for the field's response): 25 s on 16 vCPUs (AMD EPYC).", "Together these used 8.0 vCPU-minutes."]}}